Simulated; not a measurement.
{"formula": "Pd5Cu7", "space_group": "C2/m", "property": "optical response and colour of a metal", "method": {"name": "r²SCAN", "program": "dft", "known_error": "In our tests on 21 metals, its reflectance near 633 nm missed the measured one by 4 percentage points in the median, but by 19 to 28 in copper, TiN and AuAl₂, and in an earlier test by 38 in VN."}, "notes": ["The spectrum is that of independent particles, without local fields or spin–orbit coupling. The free electrons' damping isn't calculated, but taken as 0.1 eV. The transitions between bands are smeared by 0.1 eV, and their lifetimes, which would smooth peaks and dips, are left out.", "A reflectance is a flat surface's at normal incidence, and the colour is that of its mirror reflection in daylight. They and ε are means over polarisations. The film is free-standing and has that mean ε, and the sunlight is AM1.5G. The sphere is far smaller than the wavelength, and a value for a range is a mean over photon energy.", "r²SCAN puts the filled d bands of Cu too high, so any transitions from them begin too low, in a true metal by some tenths of an eV.", "The lowest plasmon is taken as the first energy at which ε₁ rises through zero with an ε₂ under 2, or under 5 if that zero is sharp."], "values": {"unscreened_plasma_energy_of_free_electrons_eV": 5.96, "least_unscreened_plasma_energy_over_polarisations_eV": 5.51, "polarisation_of_plasmon_and_onset": "in the direction in which the crystal conducts best", "lowest_plasmon_eV": null, "interband_onset_eV": null, "reflectance_percent": {"450 nm": 56, "550 nm": 61, "633 nm": 65, "650 nm": 65}, "permittivity_at_633_nm": {"ε1": -9.8, "ε2": 17}, "interband_ε2": {"0.5 eV": 44, "0.75 eV": 32, "1 eV": 32, "1.25 eV": 28, "1.5 eV": 24, "2 eV": 16, "3 eV": 10, "5 eV": 5.9}, "plasmonic_quality_−ε1/ε2_at_633_nm": 0.57, "colour_CIELAB": {"L*": 83, "a*": 1, "b*": 5, "C*": 5}, "sunlight_absorbed_by_an_opaque_piece_percent": 33, "daylight_through_a_10_nm_film_percent": 27, "width_of_hyperbolic_range_eV": 0.0, "absorption_of_a_small_sphere_in_water_um2_per_um3": {"400 to 700 nm": 20, "700 to 1350 nm": 4.5}, "mean_interband_ε2_from_800_to_2500_nm": 31}, "structure": {"cell": {"a": 13.414, "b": 2.71, "c": 9.781, "beta": 118.34}, "sites": [["Pd", "2a", 0, 0, 0], ["Pd", "4i", 0.16, 0, 0.4923], ["Pd", "4i", 0.298, 0, 0.2416], ["Cu", "2d", 0, 0.5, 0.5], ["Cu", "4i", 0.033, 0, 0.7532], ["Cu", "4i", 0.3343, 0, 0.0051], ["Cu", "4i", 0.3688, 0, 0.7519]], "relaxed_in": "r²SCAN", "starting_structure": "a calculated one from the Alexandria database"}, "ground_state": {"method": "r²SCAN", "program": "dft", "energy_above_hull_meV_per_atom": 33, "magnetic_order": "none"}, "notes_on_the_results": {"notes": ["The free electrons' plasma energy is 5.96 eV (6.5 along b, 5.8 along a and 5.5 perpendicular to the ab plane). The plasmon is given for light polarised in the direction in which the crystal conducts best. That polarisation's ε₁ first rises through zero at 7.32 eV, but with an ε₂ of 2.6 that is too damped to count as a plasmon. With such a loss a zero counts only if its width is under a fifth of its energy, and this one's width is 4.69 eV. That polarisation has no plasmon up to 24 eV.", "For light polarised in the direction in which the crystal conducts best, the ε₂ of the transitions between bands is already over 1 at 0.3 eV, the lowest energy that is looked at, so no onset is given.", "At 633 nm, depending on the polarisation, the reflectance runs from 62 to 66%, a contrast of 5 points by the unrounded values.", "The absorption of a small sphere of it in water has no strong, clear peak between 0.5 and 5 eV, but rises to 79 μm² per μm³ by 5 eV. The sphere's plasmon needs ε₁ near −3.5 and a small ε₂.", "From 7.27 eV to 7.41 eV, ε₁ is negative for one polarisation and positive for another. But to count as hyperbolic it has to be larger in size than ε₂ in both, and no such range is 0.05 eV wide. Within that stretch it comes nearest at 7.32 eV, where ε is −0.09 + 2.5i at 18° from a and 0.08 + 2.3i at 10° from c.", "The remaining notes are on the crystal's structure and ground state.", "Another structure of this formula, one from Alexandria in space group C2/m too but with its atoms arranged differently, lies 12 meV per atom below the crystal."]}, "run_times": {"this_property": ["r²SCAN single point with independent-particle optics (12 atoms, 400 k-points, 191 bands, k·p interpolation between the k-points): 3.7 min on 16 vCPUs (Intel Xeon)."]}}